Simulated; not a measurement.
{"film": "amorphous Si₄O₅N₂", "gas": "Ar", "method": "Plane-wave PAW DFT in VASP 6.6.1, at Γ, in fixed periodic cells with one neutral molecule or atom of the gas. The learned potential PET-MAD-S 1.6, with D3, proposed the sites and paths, and chose the optimiser's steps. Any structure here was then relaxed on r²SCAN+rVV10's own forces, with a cutoff of 400 eV and VASP's standard PAW datasets for most non-metals. Those settings also gave the vibrations, and leave multiple bonds such as N₂'s about 1% too long. Energies are single points at those structures, with more accurate datasets and a cutoff of 600 eV, in r²SCAN+rVV10, rev-vdW-DF2, PBE0-D3(BJ) and r²SCAN. The last lacks long-range dispersion, and any of them may prefer another site or path than the first's. Spin is assumed to be absent. Energies have no zero-point or thermal term, unless they say so.", "cells": "The film is modelled by 6 periodic cells, with no surface, which were chosen from 32 for a low energy, a wide gap and few dangling bonds. First learned NEP potentials quenched them from the melt at a median of about 4 K/ps and a chosen density, with springs against gas molecules, and the learned PET-MAD-S 1.6 annealed those. r²SCAN, in an earlier build of our DFT code, then aged each by keeping whichever of over 100 local disturbances lowered it, and r²SCAN+rVV10 relaxed it to zero stress. This case tried 5 of them, with their atoms relaxed again in VASP.", "check_against_measurements": "This case has no verdict of its own. r²SCAN+rVV10's medians, with zero-point energy, were compared with measurements by marks that were set beforehand. Plain, melt-quenched amorphous SiO₂ passes, against silica glass. For He, Ne, H₂, O₂, Ar and N₂ the barriers to diffusion are off by 0.11 eV (14%) on average, and the permeabilities, at 200 to 1,000 °C, by a factor of 5. With Kr too, the permeabilities' activation energies are off by 0.16 eV (19%). Ar's barriers are too high, and O₂'s and N₂'s too low. SiO₂ of ordinary density that was built by bond switching is too open: its permeabilities are about 30 times too high, and their activation energies just miss their mark of 25%. A looser set of four barriers to diffusion, whose real films may differ from these cells, is off by 44%, and misses its mark of 35%. He's in amorphous ZrSiO₄ is within 1%, and water's is too low by under 10% in SiO₂ and by about a quarter in porous SiCOH, but H₂'s in hydrogenated carbon is six times too high. Against membranes that probably have pores or defects, with no mark, the activation energies of He and H₂ in SiC:H are six to eight times too high, and in the most methylated SiCOH, He's is about 20% too high and CO₂'s a third of the measured one. So a deposited film may pass a gas far more easily than these cells do.", "known_errors": "These are of the barrier to permeation in r²SCAN+rVV10, with percentages of the values' mean size. A case's cells scatter by 0.42 eV (37%) on average, as a standard deviation, so a median of five is itself rough. In cells of 22 films, nearly all of light elements, eight k-points or single points in a second code (our DFT code) each moved it by under 0.01 eV (under 1%) on average. Relaxing at the final settings moved it by 0.02 eV (1%), mostly through one cell that fell by a fifth. In the learned potential, eight copies of the cell with one molecule lowered it by 0.04 eV (3%) on average, and by up to 0.12 eV, in the 20 that converged. A harder search from another seed gave the same value, to 0.03 eV, in 24 of 28 cells, a lower one in two, a higher one in one, and no path in one. ", "film_alone": {"atoms_in_a_cell": {"N": 20, "O": 50, "Si": 40}, "density_g_per_cm3": 2.5, "median_gap_at_Γ_eV": {"r²SCAN+rVV10": 4.25, "rev-vdW-DF2": 3.69, "PBE0-D3(BJ)": 6.07, "r²SCAN": 4.33}}, "definitions": "A cell's path is the lowest that was found on which the gas can go on without end, in any one direction, through the periodic film. A window is a narrow place between two voids, and a top is a maximum of the energy along a path. The barrier to permeation is the highest top's energy minus the free gas's, and is negative where the whole path lies below that. The barrier to diffusion is that top's energy minus the cell's lowest site's, for a gas that has come to equilibrium among the sites. The gas has to stay whole, with no new covalent bond, though it may bind to a metal's ion, and H₂O, NH₃, HF and H₂ to any cation. Nothing here includes pinholes, cracks, grain boundaries, pores wider than a cell or transport after a reaction, any of which can carry far more in a real film. The potential searched the windows, dropping any hop in which the gas reacts, and it alone shows that a path joins up. DFT converged those of its tops that could be the highest, and their rivals, and then relaxed to both sides of the highest. A ring is a loop of the film's bonds at that top. The gas is followed in straight lines from the top to the minima on both sides, and may cross the smallest ring well before or after the top, which counts only if that ring is still whole. A larger ring is also named if one was found around the gas at the top. A top's lowest vibration is taken for the one along the path, and is left out. The gas's vibrations are harmonic, with the film held. One whose force constant is negative or under 0.05 eV/Å² is listed as soft, and is raised to that wherever it's used. The film's strain energy is that of its atoms as they stand, with the gas taken away, minus the relaxed film's. Two of the film's atoms count as bonded up to 0.33 Å beyond their covalent radii's sum, but not a metal to a metal, Si or Ge, nor two cations that only share an edge. A bond is listed as broken or made only if their distance also changes by more than 0.5 Å.", "cells_with_a_value": 5, "median_barrier_to_permeation_eV": {"r²SCAN+rVV10": 2.15, "rev-vdW-DF2": 2.15, "PBE0-D3(BJ)": 2.24, "r²SCAN": 2.42}, "methods_with_dispersion_agree_on_that": {"on_the_sign": true, "spread_eV": 0.09, "as_a_percent_of_r²SCAN+rVV10's": 4}, "median_barrier_to_diffusion_eV": {"r²SCAN+rVV10": 2.42, "rev-vdW-DF2": 2.38, "PBE0-D3(BJ)": 2.48, "r²SCAN": 2.47}, "r²SCAN+rVV10's_medians_with_the_gas's_zero-point_energy_eV": {"permeation": 2.18, "diffusion": 2.44}, "rough_permeability": {"about": "By transition-state theory at each cell's highest top alone: (kT/h) × (q_top/q_gas) × exp(−E/kT) × L²/(3V) ÷ RT. E is the barrier to permeation with no zero-point energy, L the path's repeat and V the cell's volume. q_top is the partition function of the gas's vibrations there, less the lowest, and q_gas the free ideal gas's in a unit volume, both from the bottoms of their wells. Every method takes r²SCAN+rVV10's vibrations. For a dilute gas, the flux through a film is this times the difference in pressure, divided by the thickness. It leaves out other paths and tops, tunnelling, the film's own motion and any change in the film on heating. It's therefore uncertain by a power of ten at best, and by many where the barrier is high, the film is cold or the cells differ.", "median_log10_of_mol_per_m_s_Pa": {"25 °C": {"r²SCAN+rVV10": -50.7, "rev-vdW-DF2": -50.7, "PBE0-D3(BJ)": -52.3, "r²SCAN": -55.2}, "200 °C": {"r²SCAN+rVV10": -37.1, "rev-vdW-DF2": -37.1, "PBE0-D3(BJ)": -38.1, "r²SCAN": -40.0}, "400 °C": {"r²SCAN+rVV10": -30.2, "rev-vdW-DF2": -30.2, "PBE0-D3(BJ)": -30.9, "r²SCAN": -32.2}, "900 °C": {"r²SCAN+rVV10": -23.2, "rev-vdW-DF2": -23.2, "PBE0-D3(BJ)": -23.6, "r²SCAN": -24.4}}, "r²SCAN+rVV10's_in_each_cell": {"25 °C": [-50.7, -57.4, -43.4, -65.1, -37.4], "200 °C": [-37.1, -41.5, -32.5, -46.4, -28.8], "400 °C": [-30.2, -33.4, -27.0, -36.8, -24.5], "900 °C": [-23.2, -25.3, -21.4, -27.2, -20.1]}}, "by_cell": {"cell 1": {"search": "The potential tried 71 windows and relaxed 12 hops among 12 sites, in 7,593 force calls. The path repeats after 19.6 Å. DFT was run at 1 of its 7 tops, and at 0 of rival paths.", "highest_top": {"energy_above_the_free_gas_eV": {"r²SCAN+rVV10": 2.15, "rev-vdW-DF2": 2.15, "PBE0-D3(BJ)": 2.24, "r²SCAN": 2.42}, "r²SCAN+rVV10": {"it_is": "a converged saddle", "zero-point_energy_above_the_free_gas's_eV": 0.03, "gas's_wavenumbers_per_cm": [220, 300], "nearest_contacts_Å": "Ar···O 2.54, Ar···O 2.56, Ar···O 2.63, Ar···O 2.71, Ar···Si 2.74, Ar···O 2.76", "gas's_Bader_charge": -0.02, "from_its_centre_to_the_untouched_film's_nearest_atom_Å": 1.97, "film's_largest_move_Å": "O 0.61", "film's_strain_energy_eV": 0.85, "film's_bonds_changed": "none", "film's_atoms_within_4_Å_of_that_centre": "O 1.04 0.82 -2.17; O 1.77 -0.64 1.74; O -0.97 -0.77 2.32; O -2.65 -0.56 0.06; Si -0.51 1.19 -2.41; O -1.23 2.11 -1.27; Si 0.53 -1.43 2.42; O 2.89 -0.56 -0.61; Si -2.33 -1.23 1.52; N -1.59 -0.17 -2.59; Si 2.59 0.67 -1.67; Si -2.96 -0.29 -1.53; O 0.49 -2.86 1.67; Si 3.20 -0.59 0.99; N -2.13 -2.92 1.24; N 3.13 2.11 -0.89; O 1.31 1.22 3.53"}}, "barrier_to_diffusion_eV": {"r²SCAN+rVV10": 2.42, "rev-vdW-DF2": 2.38, "PBE0-D3(BJ)": 2.48, "r²SCAN": 2.47}, "the_step_across_that_top_in_r²SCAN+rVV10": {"gas's_move_Å": 7.7, "film's_largest_move_Å": 0.2, "smallest_ring_found_that_the_gas_passes_through": "Si₆NO₅", "top_above_the_minima_on_its_two_sides,_at_the_relaxations'_settings_eV": [2.03, 2.42]}}, "cell 2": {"search": "The potential tried 73 windows and relaxed 24 hops among 18 sites, in 13,280 force calls. The path repeats after 10.8 Å. DFT was run at 1 of its 3 tops, and at 3 of rival paths.", "highest_top": {"energy_above_the_free_gas_eV": {"r²SCAN+rVV10": 2.52, "rev-vdW-DF2": 2.53, "PBE0-D3(BJ)": 2.55, "r²SCAN": 2.79}, "r²SCAN+rVV10": {"it_is": "a converged saddle", "zero-point_energy_above_the_free_gas's_eV": 0.03, "gas's_wavenumbers_per_cm": [200, 320], "nearest_contacts_Å": "Ar···O 2.50, Ar···O 2.51, Ar···N 2.65, Ar···Si 2.68, Ar···O 2.69, Ar···O 2.75", "gas's_Bader_charge": -0.02, "from_its_centre_to_the_untouched_film's_nearest_atom_Å": 2.16, "film's_largest_move_Å": "O 0.46", "film's_strain_energy_eV": 0.95, "film's_bonds_changed": "none", "film's_atoms_within_4_Å_of_that_centre": "O -0.81 2.12 1.05; O 2.50 -0.07 0.19; N 0.24 -2.01 -1.72; Si -2.17 1.52 0.38; O -2.56 -0.03 0.84; O -1.95 1.49 -1.24; O 1.45 -2.08 1.14; Si 0.95 -2.75 -0.30; Si 2.41 -0.85 1.63; Si -2.01 0.42 -2.45; N -0.48 0.37 -3.26; N -2.53 -1.23 -2.04; Si 0.39 -1.15 -3.27; O -0.55 -0.70 3.53; Si -1.36 -2.47 -2.32; N 2.03 0.11 3.04; Si 3.47 1.17 -0.15; Si -0.38 2.97 2.33; O -0.12 -3.87 0.12; Si -3.39 -1.35 1.35; Si 0.55 0.48 3.87"}}, "barrier_to_diffusion_eV": {"r²SCAN+rVV10": 2.55, "rev-vdW-DF2": 2.46, "PBE0-D3(BJ)": 2.51, "r²SCAN": 2.58}, "the_step_across_that_top_in_r²SCAN+rVV10": {"gas's_move_Å": 7.7, "film's_largest_move_Å": 0.2, "smallest_ring_found_that_the_gas_passes_through": "Si₇N₃O₄", "top_above_the_minima_on_its_two_sides,_at_the_relaxations'_settings_eV": [2.45, 2.08]}}, "cell 3": {"search": "The potential tried 71 windows and relaxed 5 hops among 13 sites, in 5,929 force calls. The path repeats after 15.9 Å. DFT was run at 2 of its 4 tops, and at 0 of rival paths.", "highest_top": {"energy_above_the_free_gas_eV": {"r²SCAN+rVV10": 1.71, "rev-vdW-DF2": 1.81, "PBE0-D3(BJ)": 1.75, "r²SCAN": 1.98}, "r²SCAN+rVV10": {"it_is": "a converged saddle", "zero-point_energy_above_the_free_gas's_eV": 0.03, "gas's_wavenumbers_per_cm": [230, 260], "nearest_contacts_Å": "Ar···O 2.62, Ar···O 2.66, Ar···N 2.77, Ar···Si 2.78, Ar···N 2.79, Ar···N 2.87", "gas's_Bader_charge": -0.03, "from_its_centre_to_the_untouched_film's_nearest_atom_Å": 2.01, "film's_largest_move_Å": "O 0.65", "film's_strain_energy_eV": 0.64, "film's_bonds_changed": "none", "film's_atoms_within_4_Å_of_that_centre": "O 1.88 0.66 -1.70; O -1.71 -0.24 2.03; N 2.29 -0.24 1.55; Si 1.40 -0.75 -2.28; N -2.57 -0.89 -0.62; N -0.26 -1.25 -2.57; N 0.14 1.76 2.26; Si -2.54 -1.21 1.07; O 1.76 2.49 0.21; Si -1.70 -1.86 -1.82; Si 1.35 0.68 2.77; O 2.17 -1.84 -1.37; Si -1.41 1.20 2.66; Si 0.64 3.03 1.26; Si 2.53 1.98 -1.11; O -2.78 1.89 -0.52; O -1.92 -2.66 1.36; Si -3.41 0.52 -1.14; N -0.75 3.62 0.41; Si 2.65 -1.81 2.11; O -1.62 -3.32 -1.10; N 0.65 -0.37 3.79; Si -2.37 3.00 0.59; O -2.45 2.27 2.02"}}, "barrier_to_diffusion_eV": {"r²SCAN+rVV10": 1.99, "rev-vdW-DF2": 2.05, "PBE0-D3(BJ)": 1.99, "r²SCAN": 2.03}, "the_step_across_that_top_in_r²SCAN+rVV10": {"gas's_move_Å": 6.0, "film's_largest_move_Å": 0.5, "smallest_ring_found_that_the_gas_passes_through": "Si₆N₃O₃", "top_above_the_minima_on_its_two_sides,_at_the_relaxations'_settings_eV": [0.95, 1.43]}}, "cell 4": {"search": "The potential tried 73 windows and relaxed 22 hops among 14 sites, in 13,305 force calls. The path repeats after 11.6 Å. DFT was run at 1 of its 5 tops, and at 3 of rival paths.", "highest_top": {"energy_above_the_free_gas_eV": {"r²SCAN+rVV10": 2.98, "rev-vdW-DF2": 3.19, "PBE0-D3(BJ)": 2.95, "r²SCAN": 3.23}, "r²SCAN+rVV10": {"it_is": "a converged saddle", "zero-point_energy_above_the_free_gas's_eV": 0.03, "gas's_wavenumbers_per_cm": [260, 290], "nearest_contacts_Å": "Ar···O 2.45, Ar···O 2.47, Ar···O 2.50, Ar···Si 2.75, Ar···Si 2.79, Ar···O 2.95", "gas's_Bader_charge": -0.01, "from_its_centre_to_the_untouched_film's_nearest_atom_Å": 1.83, "film's_largest_move_Å": "O 0.73", "film's_strain_energy_eV": 1.53, "film's_bonds_changed": "none", "film's_atoms_within_4_Å_of_that_centre": "O 0.48 0.10 -2.40; O -0.70 1.94 1.36; O 0.45 -2.21 1.07; Si 0.80 -1.23 2.33; Si -0.84 1.08 -2.43; O 2.09 -0.29 2.06; N -1.24 2.38 -1.35; O -2.17 -2.15 0.25; N -0.61 -0.37 3.07; Si -0.79 -3.04 0.45; Si -1.78 2.62 0.34; Si -0.77 1.36 2.90; O -2.19 0.17 -2.54; Si 1.49 -1.08 -2.82; O 2.02 -2.30 -1.80; N -0.37 -3.65 -1.09"}}, "barrier_to_diffusion_eV": {"r²SCAN+rVV10": 3.01, "rev-vdW-DF2": 3.11, "PBE0-D3(BJ)": 2.91, "r²SCAN": 2.99}, "the_step_across_that_top_in_r²SCAN+rVV10": {"gas's_move_Å": 5.1, "film's_largest_move_Å": 0.3, "smallest_ring_found_that_the_gas_passes_through": "Si₈N₄O₄", "top_above_the_minima_on_its_two_sides,_at_the_relaxations'_settings_eV": [2.97, 1.97]}}, "cell 5": {"search": "The potential tried 72 windows and relaxed 12 hops among 10 sites, in 10,284 force calls. The path repeats after 11.4 Å. DFT was run at 1 of its 2 tops, and at 2 of rival paths.", "highest_top": {"energy_above_the_free_gas_eV": {"r²SCAN+rVV10": 1.35, "rev-vdW-DF2": 1.49, "PBE0-D3(BJ)": 1.36, "r²SCAN": 1.6}, "r²SCAN+rVV10": {"it_is": "a converged saddle", "zero-point_energy_above_the_free_gas's_eV": 0.03, "gas's_wavenumbers_per_cm": [170, 280], "nearest_contacts_Å": "Ar···O 2.57, Ar···Si 2.68, Ar···O 2.77, Ar···O 2.81, Ar···N 2.81, Ar···O 2.84", "gas's_Bader_charge": -0.02, "from_its_centre_to_the_untouched_film's_nearest_atom_Å": 2.15, "film's_largest_move_Å": "O 0.44", "film's_strain_energy_eV": 0.48, "film's_bonds_changed": "none", "film's_atoms_within_4_Å_of_that_centre": "O 0.13 -1.11 -2.31; Si -0.63 1.36 2.23; O 0.96 1.23 2.29; O -1.22 -0.13 2.52; N -1.03 2.46 0.88; O 0.72 2.17 -1.68; O -0.80 -2.70 -0.57; Si 0.52 -2.42 -1.49; N 1.83 -2.35 -0.38; Si -0.34 3.00 -0.66; N 0.91 -1.95 2.24; Si -0.53 -1.54 3.04; Si -0.77 -0.29 -3.41; Si 1.40 -3.07 1.09; N -1.95 0.99 -3.24; Si 2.40 1.08 2.94; O -1.62 3.19 -1.67"}}, "barrier_to_diffusion_eV": {"r²SCAN+rVV10": 1.45, "rev-vdW-DF2": 1.52, "PBE0-D3(BJ)": 1.4, "r²SCAN": 1.45}, "the_step_across_that_top_in_r²SCAN+rVV10": {"gas's_move_Å": 6.8, "film's_largest_move_Å": 0.2, "smallest_ring_found_that_the_gas_passes_through": "Si₇N₃O₄", "top_above_the_minima_on_its_two_sides,_at_the_relaxations'_settings_eV": [1.36, 0.95]}}}, "run_times": ["r²SCAN+rVV10 relaxation and vibrations of the free gas, in VASP (1 atoms): 98 s on 16 vCPUs (Intel Xeon).", "single points in r²SCAN+rVV10, then rev-vdW-DF2, then r²SCAN, then PBE0-D3(BJ), in VASP, 16 runs (1 to 111 atoms): 177 to 1,511 s each on 16 vCPUs (AMD EPYC, Intel Xeon).", "r²SCAN+rVV10 relaxation of the film alone, in VASP, 10 runs (110 atoms): 214 to 443 s each on 16 vCPUs (AMD EPYC, Intel Xeon).", "the search for sites and paths with the learned potential PET-MAD-S 1.6, 5 runs (111 atoms): 913 to 5,349 s each on 16 vCPUs (AMD EPYC).", "r²SCAN+rVV10 relaxation of the gas at a site, in VASP, 16 runs (111 atoms): 150 to 462 s each on 16 vCPUs (AMD EPYC, Intel Xeon).", "r²SCAN+rVV10 search for the saddle at a top, in VASP, 14 runs (111 atoms): 314 to 745 s each on 16 vCPUs (AMD EPYC, Intel Xeon).", "r²SCAN+rVV10 relaxations from both sides of the highest top, in VASP, 5 runs (111 atoms): 970 to 2,164 s each on 16 vCPUs (AMD EPYC, Intel Xeon).", "single points in r²SCAN+rVV10, in VASP, 10 runs (110 atoms): 213 to 323 s each on 16 vCPUs (AMD EPYC, Intel Xeon).", "r²SCAN+rVV10 vibrations of the gas in the held film, in VASP, 10 runs (111 atoms): 316 to 703 s each on 16 vCPUs (AMD EPYC, Intel Xeon)."]}